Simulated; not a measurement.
{"material": "perovskite BaTiO₃ with 6 La for Ba and 6 Al for Ti in 8 formula units, with its cations in a quasi-random order, stress-free", "wanted": "its permittivity, soft modes and gap, as a capacitor's dielectric", "series": ["perovskite ATiO₃ with 6 La for A and 6 Al for Ti in 8 formula units, with its cations in a quasi-random order, stress-free: A changes", "perovskite BaTiO₃ with n times 1 La for Ba and 1 Al for Ti, with its cations in a quasi-random order, stress-free: the share changes", "perovskite BaTiO₃ with 6 M for Ba and 6 Al for Ti in 8 formula units, with its cations in a quasi-random order, stress-free: M changes"], "method": "Plane-wave PAW DFT in VASP 6.6.1 (a patched build, r10), at 0 K and without spin, in a neutral periodic cell, Ba₂La₆Ti₂Al₆O₂₄. It has a cutoff of 600 eV, mostly the GW potentials, a correction for Pulay stress, and 8 k-points, moved a quarter of a step off Γ. Its cations' order is the one in that cell whose pair correlations are nearest to a random alloy's. The learned potential PET-MAD searched for distortions from 34 shaken starts, and PBEsol relaxed its lowest minimum. As the cell repeats, its remaining Ba and Ti atoms form endless rows of sites under 4 Å apart. Each functional relaxed the atoms and the lattice itself, and went on downhill wherever a vibration at Γ was unstable, alone or with a strain, whose stiffness was taken from the learned potential. So only distortions with this cell's period were tried. Force constants are by central differences: along all 117 directions in PBEsol, and along the soft and polar ones (11 in r²SCAN+rVV10 and 11 in the LDA) in the others, with PBEsol's between the rest. Optical permittivities and Born charges are by perturbation theory, which VASP doesn't have for meta-GGAs. So each permittivity that is labelled r²SCAN+rVV10 has that functional's structure and forces, but PBEsol's optical part and Born charges on that structure. For fields of 1 MV/cm, the atoms are relaxed at fixed strain under the field's forces on their zero-field Born charges, with the symmetry that the field leaves. Gaps are on a finer mesh through Γ. A hybrid's is for the r²SCAN+rVV10 structure, as PBEsol's gap there plus the hybrid's change from it on a coarse mesh. The dielectric-dependent hybrid is PBE0 with its share of exact exchange set to 1 over PBEsol's mean optical permittivity there.", "definitions": "Permittivities are relative and at fixed strain, for one domain with classical ions at 0 K, and have no part from moving walls, hopping defects or carriers. a, b and c are the conventional axes of the ideal perovskite structure, as this cell deforms them. Where it shears them, values along a, b and c are along the three perpendicular directions that lie nearest to them. A mean is a third of the trace. A numerical range is for every force constant being 0.1 eV/Å² stiffer or softer, and a permittivity is given as over a value where a direction that carries a dipole is too flat to resolve. The permittivity between two fields is the change in electric displacement over the change in field, each applied to the relaxed cell. An axis's soft mode is the lowest transverse vibration that gives at least a tenth of the ions' permittivity along it, or else the one that gives most. Where several give about a tenth, a slight change in the forces can change which that is. A negative frequency is an imaginary one. A polar distortion is one that allows a polarisation which the ions on their ideal sites wouldn't, and may be only a dopant's off-centring. Shifts are from the nearest ideal sites, less the anions' mean shift. Their polarisation has no part from the electrons, and includes that of the atoms that move around a dopant or vacancy, which isn't ferroelectricity. Space groups hold within 0.012 Å, and coordinations are Hoppe's effective ones. A cell's framework is the bonds of the cations on Ti's sites, up to 1.3 times each one's mean length. The cell counts as its phase while it keeps most of the ideal framework's bonds, gains few others, and keeps roughly its shape, so it may be tilted, distorted, or rebuilt around a dopant.", "known_errors": ["Against measurements, where the first method is judged by marks that were set beforehand. In these checks alone, a cell with any polar distortion counts as having a 1/ε of 0, since none of the measured crystals is ferroelectric.", "1/ε of zirconates, hafnates, scandates and like perovskites at room temperature, in r²SCAN+rVV10, PBEsol and the LDA: 22 values are off by a mean 10%, 13% and 11%, or with signs −2.5%, −8% and −2.3% (mark 20%). That passes.", "1/ε between undoped oxides or their axes, in r²SCAN+rVV10, PBEsol and the LDA: 20 changes are off by 23%, 24% and 26% of their mean size (mark 50%); the sign is right in 20, 20 and 20 of 20 (mark 80%). That passes. Scored again afterwards, with each polar cell's own permittivity: 20 changes are off by 24%, 26% and 26% of their mean size; the sign is right in 20, 19 and 20 of 20.", "1/ε with doping or alloying, in rutile, perovskites and MgO, where Al in rutile has only a sign, in r²SCAN+rVV10, PBEsol and the LDA: 7 changes are off by 132%, 122% and 136% of their mean size (mark 50%); the sign is right in 8, 5 and 7 of 10 (mark 80%). That misses. Scored again afterwards, with each polar cell's own permittivity: 7 changes are off by 62%, 72% and 63% of their mean size; the sign is right in 8, 6 and 7 of 10.", "The permittivity in a field has no check against measurements for such oxides.", "Undoped oxides' soft modes at room temperature, in r²SCAN+rVV10, PBEsol and the LDA: 11 values are off by a mean 17%, 27% and 15%, or with signs −14%, −27% and −9% (mark 15%). That misses.", "Undoped oxides' lattice constants at room temperature, in r²SCAN+rVV10, PBEsol and the LDA: 12 values are off by a mean 0.2%, 0.3% and 1.2%, or with signs −0.2%, −0.3% and −1.2% (mark 0.5%). That passes.", "Undoped oxides' optical permittivity, which for the first method is PBEsol's on its structure, in r²SCAN+rVV10, PBEsol and the LDA: 7 values are off by a mean 15%, 16% and 15%, or with signs 15%, 16% and 15% (mark 10%). That misses.", "Undoped oxides' gaps, mostly optical ones, in HSE06, the dielectric-dependent hybrid, r²SCAN+rVV10, PBEsol and the LDA: 18 values are off by a mean 8%, 6%, 29%, 42% and 40%, or with signs −2.6%, 3.0%, −29%, −42% and −40% (mark 10%); 11 changes are off by 38%, 20%, 38%, 48% and 43% of their mean size (mark 50%); the sign is right in 10, 11, 10, 9 and 10 of 11 (mark 80%). That passes.", "A ferroelectric cell's permittivity is that of one frozen domain. So a dopant or strain that makes it more polar can lower it here, and yet raise it at room temperature, by bringing the Curie point nearer. No such permittivity has a check against measurements.", "A finer k-mesh moved a soft mode's force constant by up to 0.1 eV/Å² in rutile, anatase and SrTiO₃, which is about 3% of a permittivity of 100, and 30% of one of 1,000. Equivalent axes can differ by as much. Four cases were repeated whole on finer meshes, which moved their gaps by under 1%.", "In the first 63 repeats in Quantum ESPRESSO, with other potentials, PBEsol's 1/ε differed by a median 3%. Soft crystals differed more: KTaO₃'s permittivity was about 330 here and 2,500 there, and BaO's 109 and 75.", "A doped cell is one arrangement, and not an average over them. So the arrangement, and the cell's shape, can decide the sign of a change, and of a trend with the share.", "The learned potential slightly favours polar forms. Of the first 135 cells that were searched again from another seed, two ended lower, by 1 and 4 meV per formula unit. "], "static_permittivity_along_a_b_c": {"r²SCAN+rVV10": [31.9, 38.9, 31.9], "PBEsol": [33.4, 42.9, 33.4], "LDA": [30.5, 37.7, 30.5]}, "mean_static_permittivity": {"r²SCAN+rVV10": 34.3, "PBEsol": 36.6, "LDA": 32.9}, "optical_permittivity_along_a_b_c": {"PBEsol on the r²SCAN+rVV10 structure": [5.13, 5.19, 5.13], "PBEsol": [5.12, 5.15, 5.12], "LDA": [5.1, 5.14, 5.1]}, "along b (the most polarisable axis in PBEsol)": {"static_permittivity's_numerical_range": {"r²SCAN+rVV10": [38.1, 39.9], "PBEsol": [41.7, 44.5], "LDA": [36.9, 38.7]}, "permittivity_between_fields_of_±1_MV_per_cm": {"r²SCAN+rVV10": 39.0, "PBEsol": 42.7, "LDA": 37.6}, "polarisation_gained_in_each_field_uC_per_cm2": {"r²SCAN+rVV10": [3.36, 3.36], "PBEsol": [3.69, 3.69], "LDA": [3.24, 3.24]}, "energy_stored_in_each_field_J_per_cm3": {"r²SCAN+rVV10": [1.69, 1.69], "PBEsol": [1.84, 1.84], "LDA": [1.62, 1.62]}}, "soft_mode_along_a_b_c_per_cm": {"r²SCAN+rVV10": [172, 168, 172], "PBEsol": [165, 159, 165], "LDA": [173, 168, 173]}, "its_share_of_the_ions'_permittivity": {"r²SCAN+rVV10": [0.24, 0.45, 0.24], "PBEsol": [0.24, 0.48, 0.24], "LDA": [0.24, 0.45, 0.24]}, "the_cell's_lowest_and_highest_optical_vibration_per_cm": {"PBEsol": [45, 793]}, "gap_eV": {"r²SCAN+rVV10": 2.99, "PBEsol": 2.67, "LDA": 2.67, "HSE06": 4.18, "dielectric-dependent hybrid": 4.41}, "dielectric-dependent_hybrid's_share_of_exact_exchange": 0.194, "space_group": {"r²SCAN+rVV10": "Ama2, barely polar", "PBEsol": "Ama2, barely polar", "LDA": "Ama2, barely polar"}, "a_b_c_A": {"r²SCAN+rVV10": [3.838, 3.833, 3.838], "PBEsol": [3.835, 3.822, 3.835], "LDA": [3.804, 3.793, 3.804]}, "angles_deg": {"r²SCAN+rVV10": [90.0, 89.9, 90.0], "PBEsol": [90.0, 89.9, 90.0], "LDA": [90.0, 89.9, 90.0]}, "volume_per_formula_unit_A3": {"r²SCAN+rVV10": 56.47, "PBEsol": 56.22, "LDA": 54.88}, "mean_polar_shift_of_Ti_along_a_b_c_A": {"r²SCAN+rVV10": [-0.006, 0.0, 0.006], "PBEsol": [-0.006, 0.0, 0.006], "LDA": [-0.005, 0.0, 0.005]}, "polarisation_of_the_ions'_shifts_by_formal_charges_uC_per_cm2": {"r²SCAN+rVV10": 0.8, "PBEsol": 0.6, "LDA": 0.5}, "mean_angle_at_the_anions_that_join_octahedra_deg": {"r²SCAN+rVV10": 172.8, "PBEsol": 170.5, "LDA": 171.1}, "what_explains_them_in_r²SCAN+rVV10": {"by_element": {"Ba": {"mean_bond_A": 2.783, "shortest_bond_A": 2.707, "coordination": 11.8, "largest_shift_A": 0.04, "mean_PBEsol_born_charge_along_a_b_c_e": [3.04, 2.77, 3.04]}, "La": {"mean_bond_A": 2.664, "shortest_bond_A": 2.551, "coordination": 11.4, "largest_shift_A": 0.1, "mean_PBEsol_born_charge_along_a_b_c_e": [4.35, 4.44, 4.35]}, "Al": {"mean_bond_A": 1.918, "shortest_bond_A": 1.897, "coordination": 6.0, "largest_shift_A": 0.02, "mean_PBEsol_born_charge_along_a_b_c_e": [3.24, 2.97, 3.24]}, "Ti": {"mean_bond_A": 1.938, "shortest_bond_A": 1.931, "coordination": 6.0, "largest_shift_A": 0.01, "mean_PBEsol_born_charge_along_a_b_c_e": [5.41, 6.73, 5.41]}, "O": {"largest_shift_A": 0.24, "mean_PBEsol_born_charge_along_a_b_c_e": [-2.6, -2.64, -2.6]}}, "framework's_bonds": {"ideal": 48, "lost": 0, "new": 0}, "valence_edge": {"over_the_mean_potential_at_the_oxygen_cores_eV": 122.02, "elements'_shares": {"O": 0.96}}, "conduction_edge": {"over_the_mean_potential_at_the_oxygen_cores_eV": 125.01, "elements'_shares": {"Ti": 0.84, "O": 0.12}}}, "changes": {"from": "perovskite BaTiO₃, stress-free", "1000 over the mean static permittivity": {"r²SCAN+rVV10": 8.7, "PBEsol": 9.4, "LDA": 19.2, "methods_agree_on_the_sign": "yes"}, "the permittivity between fields of ±1 MV/cm along the most polarisable axis": {"r²SCAN+rVV10": -14.4, "PBEsol": -23.7, "LDA": -221.4, "methods_agree_on_the_sign": "yes"}, "the gap, in eV": {"r²SCAN+rVV10": 0.24, "PBEsol": 0.35, "LDA": 0.54, "HSE06": 0.31, "dielectric-dependent hybrid": 0.53, "methods_agree_on_the_sign": "yes"}}, "r²SCAN+rVV10_structure": {"cell_A": [[7.676, 0.0, 0.007], [0.0, 7.666, 0.0], [0.007, 0.0, 7.676]], "fractional_positions": {"Ba": "0.0040 0.0000 0.9959; 0.0041 0.5000 0.9960", "La": "0.0098 0.0000 0.5071; 0.0081 0.5000 0.5108; 0.4892 0.0000 0.9919; 0.4928 0.0000 0.5047; 0.4929 0.5000 0.9902; 0.4953 0.5000 0.5072", "Al": "0.2519 0.2498 0.2517; 0.2512 0.2500 0.7488; 0.2519 0.7502 0.2517; 0.2512 0.7500 0.7488; 0.7483 0.2502 0.7481; 0.7483 0.7498 0.7481", "Ti": "0.7494 0.2500 0.2506; 0.7494 0.7500 0.2506", "O": "0.2651 0.2529 0.9997; 0.0024 0.2646 0.2626; 0.2415 0.0000 0.2561; 0.2535 0.2464 0.5007; 0.0003 0.2471 0.7349; 0.2609 0.0000 0.7465; 0.2651 0.7471 0.9997; 0.0024 0.7354 0.2626; 0.2737 0.5000 0.2599; 0.2535 0.7536 0.5007; 0.0003 0.7529 0.7349; 0.2535 0.5000 0.7391; 0.7374 0.2354 0.9976; 0.4981 0.2294 0.2544; 0.7632 0.0000 0.2777; 0.7456 0.2706 0.5019; 0.4993 0.2536 0.7465; 0.7401 0.0000 0.7263; 0.7374 0.7646 0.9976; 0.4981 0.7706 0.2544; 0.7223 0.5000 0.2368; 0.7456 0.7294 0.5019; 0.4993 0.7464 0.7465; 0.7439 0.5000 0.7585"}}, "run_times": ["a search with the learned potential PET-MAD, 3 runs (20 to 40 atoms): 81 to 229 s each on 16 vCPUs (AMD EPYC).", "PBEsol relaxation in VASP, 2 runs (40 atoms): 395 to 559 s each on 32 vCPUs (AMD EPYC).", "PBEsol forces on displaced atoms in VASP, 4 runs (40 atoms): 1,423 to 1,925 s each on 32 vCPUs (AMD EPYC, Intel Xeon).", "r²SCAN+rVV10 relaxation in VASP, 2 runs (40 atoms): 1,209 to 1,502 s each on 32 vCPUs (AMD EPYC).", "PBEsol permittivity and Born charges by perturbation theory in VASP, 2 runs (40 atoms): 1,409 to 1,544 s each on 32 vCPUs (AMD EPYC).", "r²SCAN+rVV10 forces on displaced atoms in VASP, 3 runs (40 atoms): 1,146 to 1,364 s each on 32 vCPUs (AMD EPYC, Intel Xeon).", "r²SCAN+rVV10 relaxation under constant forces in VASP, 2 runs (40 atoms): 966 to 1,561 s each on 32 vCPUs (AMD EPYC, Intel Xeon).", "r²SCAN+rVV10 levels on a fine mesh in VASP (40 atoms): 789 s on 32 vCPUs (AMD EPYC).", "PBEsol relaxation under constant forces in VASP (40 atoms): 654 s on 32 vCPUs (Intel Xeon).", "PBEsol levels on a fine mesh in VASP, 2 runs (40 atoms): 430 to 506 s each on 32 vCPUs (AMD EPYC, Intel Xeon).", "LDA relaxation in VASP (40 atoms): 455 s on 32 vCPUs (AMD EPYC).", "LDA forces on displaced atoms in VASP (40 atoms): 1,466 s on 32 vCPUs (AMD EPYC).", "LDA permittivity and Born charges by perturbation theory in VASP (40 atoms): 1,297 s on 32 vCPUs (AMD EPYC).", "LDA relaxation under constant forces in VASP (40 atoms): 335 s on 32 vCPUs (AMD EPYC).", "LDA levels on a fine mesh in VASP (40 atoms): 547 s on 32 vCPUs (AMD EPYC).", "HSE06 single point in VASP, 3 runs (20 to 40 atoms): 255 to 791 s each on 32 vCPUs (AMD EPYC).", "dielectric-dependent hybrid single point in VASP (40 atoms): 529 s on 32 vCPUs (Intel Xeon).", "PBEsol relaxation in VASP, 8 runs (20 atoms): 97 to 380 s each on 16 vCPUs (AMD EPYC, Intel Xeon).", "PBEsol forces on displaced atoms in VASP, 4 runs (20 atoms): 767 to 889 s each on 16 vCPUs (AMD EPYC, Intel Xeon).", "r²SCAN+rVV10 relaxation in VASP, 2 runs (20 atoms): 628 to 671 s each on 16 vCPUs (AMD EPYC).", "PBEsol permittivity and Born charges by perturbation theory in VASP, 2 runs (20 atoms): 805 to 1,120 s each on 16 vCPUs (AMD EPYC, Intel Xeon).", "r²SCAN+rVV10 forces on displaced atoms in VASP, 4 runs (20 atoms): 537 to 859 s each on 16 vCPUs (AMD EPYC).", "LDA relaxation in VASP, 2 runs (20 atoms): 174 to 229 s each on 16 vCPUs (AMD EPYC, Intel Xeon).", "LDA forces on displaced atoms in VASP, 2 runs (20 atoms): 360 to 547 s each on 16 vCPUs (AMD EPYC).", "PBEsol levels on a fine mesh in VASP, 2 runs (20 atoms): 130 to 291 s each on 16 vCPUs (AMD EPYC)."]}